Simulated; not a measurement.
{"material": "amorphous SiO₂/largely crystalline HfO₂ with an oxide layer of 75% Pa and 25% Eu", "family": "dipole layers between amorphous silica and largely crystalline hafnia", "design": {"dopant": "Pa", "codopant": "Eu", "share": 25}, "added_cations_1e14_per_cm2": {"Eu": 1.81, "Pa": 5.44}, "method": "Learned potentials made this structure. NEP89 quenched the two films, and PET-MAD relaxed them, and then, with every mass set to 25 u, melted the middle of the stack at 5000 K, held it at 3200 K for 4.5 ps, cooled it to 1400 K in 9 ps and then to 100 K, and relaxed it. r²SCAN in VASP at 420 eV (PAW, Γ point, dipole correction) then relaxed it for up to 12 steps, towards 0.12 eV/Å. Atoms tagged 0 stayed where the potentials put them, and those tagged 2 moved as one body. A threshold shift is the vacuum step of a blank, which is the same stack with a layer of HfO₂, less this stack's. The learned potential is poor for open 4f shells, so it melted Y in place of Eu, and only the DFT relaxation tells the two apart. There Eu is trivalent, with its 4f electrons held in the core, so their levels are left out of the gap. Our DFT code has no PAW file of Eu, Gd or Yb with 4f in the core, so VASP calculated these cells. The undoped ones are our DFT code's.", "check_against_measurements": "This method missed its check: for six elements, differences between mean shifts were 0.32 V off, where 0.25 was allowed and predicting no change gives 0.44. That supports a large change's direction, and not its size. The other quantities are unchecked. No measured shift was compared for Eu. No measured shift was compared for Pa.", "limits": "There is no silicon channel, gate metal or fixed charge, and the layer was put at the interface by hand. The potentials have no explicit long-range electrostatics. PET-MAD's energies favour large dipoles more than r²SCAN's do, so it probably exaggerates differences between layers. The slab's free faces can set its gap. The melt's height is fixed by an assumed volume for each oxide, which the added thickness mostly repeats.", "note": "This is one small glass. Its step scatters from glass to glass by 0.6 to 1.2 V, depending on the layer, so only the mean of many is a prediction. A state's shares are of its weight inside VASP's PAW spheres, and another division would give other shares.", "zero_of_the_shifts": "The blank only adds HfO₂ to HfO₂, which should shift nothing, yet its vacuum step lies 0.26 ± 0.05 V from that of the stack with no layer, for an unknown cause. So the zero of these shifts is unsure by about that much, and those from the blank were mostly more negative than the measured ones.", "threshold_shift_of_all_cells_V": {"mean": -0.34, "standard_error": 0.055, "cells": 128, "mean_from_the_stack_with_no_layer": -0.075}, "r2SCAN": {"vacuum_step_hafnia_less_silica_eV": -0.102, "slab_gap_eV": 2.213, "highest_filled_state_shares": {"O": 0.94, "Si": 0.0, "Hf": 0.06, "Pa": 0.0, "Eu": 0.0}, "lowest_empty_state_shares": {"O": 0.01, "Si": 0.0, "Hf": 0.0, "Pa": 0.99, "Eu": 0.0}, "threshold_shift_V": -1.575, "largest_force_left_eV_per_angstrom": 0.379, "dopants": {"Eu": {"effective_coordination_number": 4.67, "oxygen_bond_angstrom": 2.298, "share_of_its_oxygens_on_Si": 0.7, "share_of_its_oxygens_on_Hf": 0.3}, "Pa": {"effective_coordination_number": 5.0, "oxygen_bond_angstrom": 2.156, "share_of_its_oxygens_on_Si": 0.41, "share_of_its_oxygens_on_Hf": 0.59}}, "Si_O_Si_bridges": 37, "oxygens_on_one_Si": 22, "O_O_bonds": 0}, "structure_from_the_learned_potentials": {"cell_angstrom": [10.5, 10.5, 30.0], "elements": "O O O O Si O O Si Si Si O O Si O O O O Si Si O O O O O Si Si O Si O O O O O Si Si Si O Si Si Si Si O O O O O O Si O O O O O O O O O O Si Si Si O O Si O O Si O O O Si O O O Hf O O Hf O O O Hf O O Hf O Hf Hf O O O O Hf Hf Hf O O O Hf Hf O O O O O O O Hf Hf Hf Hf O O Hf Hf O O O O Hf O O Hf Hf O Hf O Hf O O O Hf O O O O O O Hf O O O O O O O O O O O O Pa O Pa Eu O Pa O O O Pa O Eu O O Pa O Pa O O", "tags": "01001011111001110110111010011010100000000111001001101010000100000110111021211212122221222112111221122222221111111222111112112112121212122222121111111111111111111111111111", "positions_angstrom": [[6.782, 2.084, 7.618], [8.729, 5.918, 10.357], [2.41, 1.189, 8.416], [6.141, 0.869, 5.379], [3.957, 3.466, 11.677], [6.708, 7.78, 6.647], [1.502, 0.965, 10.978], [1.561, 5.085, 12.222], [10.097, 5.068, 9.946], [5.116, 0.533, 16.14], [10.415, 1.222, 18.395], [4.824, 8.987, 5.5], [7.979, 6.825, 7.065], [5.514, 10.172, 14.822], [4.062, 3.579, 10.061], [0.933, 5.716, 10.813], [10.348, 5.186, 8.301], [2.422, 0.382, 9.814], [8.329, 7.488, 10.016], [9.706, 1.882, 8.021], [2.378, 3.666, 12.05], [3.531, 0.447, 16.529], [6.77, 7.898, 10.375], [5.014, 4.557, 7.816], [5.159, 0.8, 11.183], [10.426, 5.354, 6.685], [1.465, 5.712, 6.233], [0.205, 1.996, 16.989], [2.133, 9.335, 9.42], [2.702, 5.34, 8.511], [9.796, 3.704, 10.716], [10.083, 3.88, 6.129], [0.297, 5.132, 13.24], [9.359, 0.531, 8.855], [7.016, 2.098, 6.006], [4.957, 0.007, 6.107], [5.346, 5.989, 5.557], [6.513, 0.741, 8.476], [1.21, 9.049, 8.139], [5.143, 7.518, 6.167], [9.977, 2.309, 6.475], [9.322, 8.307, 10.967], [4.611, 5.678, 14.781], [1.685, 2.652, 17.001], [9.336, 6.486, 6.19], [7.905, 10.429, 8.494], [3.935, 0.227, 10.296], [2.366, 6.455, 7.384], [0.948, 1.643, 6.14], [8.208, 2.521, 14.348], [6.217, 1.167, 10.017], [7.331, 5.355, 7.254], [4.631, 2.036, 12.068], [8.602, 1.874, 5.666], [4.664, 6.145, 9.976], [1.222, 7.476, 7.929], [6.362, 3.542, 5.606], [3.753, 7.246, 7.03], [2.174, 0.802, 6.82], [0.037, 0.809, 11.697], [5.979, 4.816, 6.535], [10.334, 9.829, 8.414], [5.356, 10.391, 7.705], [4.13, 4.898, 9.132], [1.809, 9.721, 6.792], [0.024, 10.08, 12.787], [4.326, 5.914, 13.246], [3.577, 0.885, 5.999], [9.494, 0.767, 10.447], [2.984, 8.287, 11.542], [8.01, 6.524, 15.27], [8.545, 7.534, 8.385], [7.651, 5.662, 22.795], [1.591, 7.879, 18.157], [2.399, 6.781, 23.091], [5.517, 9.948, 11.987], [1.598, 9.931, 19.502], [9.401, 1.529, 23.092], [2.302, 1.684, 20.951], [7.649, 8.188, 22.602], [0.353, 5.576, 18.168], [4.149, 4.197, 24.191], [4.141, 2.941, 22.608], [5.899, 8.154, 24.554], [2.399, 1.532, 23.093], [8.396, 7.259, 13.79], [5.901, 6.78, 23.086], [4.148, 9.446, 24.189], [2.402, 5.347, 24.621], [8.124, 1.027, 16.336], [0.883, 7.643, 14.864], [0.646, 8.187, 22.605], [8.026, 8.666, 20.527], [4.02, 2.82, 20.505], [4.374, 7.978, 20.433], [5.902, 5.346, 24.615], [0.647, 2.938, 22.61], [5.689, 4.044, 20.38], [7.595, 2.992, 20.444], [5.9, 1.53, 23.091], [9.4, 2.902, 24.563], [2.397, 8.154, 24.561], [5.899, 0.094, 24.618], [2.4, 0.096, 24.619], [4.149, 0.415, 22.799], [7.649, 2.938, 22.607], [5.908, 1.619, 20.95], [4.618, 6.578, 16.555], [6.17, 5.596, 19.242], [0.714, 8.202, 20.157], [5.829, 0.334, 19.307], [5.803, 6.7, 21.004], [6.03, 9.32, 20.68], [0.649, 9.443, 24.19], [7.65, 9.442, 24.188], [9.4, 0.092, 24.619], [0.169, 0.873, 15.815], [7.831, 10.276, 19.199], [7.373, 7.402, 19.022], [9.03, 6.181, 18.688], [9.276, 1.881, 20.935], [7.65, 0.413, 22.801], [9.244, 0.808, 14.352], [2.767, 9.506, 17.748], [9.399, 8.151, 24.557], [0.46, 0.914, 20.312], [2.453, 7.339, 20.866], [7.651, 4.196, 24.188], [3.465, 8.14, 16.425], [9.398, 5.345, 24.617], [4.162, 9.542, 19.104], [0.65, 4.194, 24.194], [7.185, 2.357, 18.561], [5.898, 2.905, 24.559], [9.654, 8.342, 18.552], [0.65, 0.411, 22.8], [0.652, 5.66, 22.801], [2.398, 2.905, 24.564], [9.401, 6.779, 23.088], [4.141, 8.19, 22.605], [9.487, 7.069, 20.759], [4.148, 5.664, 22.8], [4.666, 6.881, 18.674], [6.613, 7.346, 15.713], [2.874, 5.373, 16.636], [4.838, 4.598, 12.419], [5.19, 7.248, 12.799], [9.666, 3.229, 16.796], [9.869, 9.708, 20.791], [9.129, 6.82, 16.443], [5.265, 4.682, 17.472], [8.473, 9.676, 17.254], [7.844, 10.405, 13.118], [7.547, 3.214, 16.494], [10.427, 7.904, 12.762], [7.877, 4.967, 14.874], [4.646, 8.144, 10.727], [8.157, 4.842, 20.016], [2.72, 6.057, 12.877], [6.023, 10.296, 17.31], [3.606, 3.338, 17.324], [4.365, 1.769, 18.811], [9.044, 3.898, 12.809], [7.624, 5.099, 17.655], [5.401, 2.158, 16.071], [6.74, 8.89, 13.7], [8.734, 9.358, 15.254], [1.009, 6.567, 16.479], [3.126, 4.024, 19.245], [10.134, 1.967, 12.772]]}, "structure_after_r2SCAN": {"cell_angstrom": [10.5, 10.5, 30.0], "elements": "O O O O Si O O Si Si Si O O Si O O O O Si Si O O O O O Si Si O Si O O O O O Si Si Si O Si Si Si Si O O O O O O Si O O O O O O O O O O Si Si Si O O Si O O Si O O O Si O O O Hf O O Hf O O O Hf O O Hf O Hf Hf O O O O Hf Hf Hf O O O Hf Hf O O O O O O O Hf Hf Hf Hf O O Hf Hf O O O O Hf O O Hf Hf O Hf O Hf O O O Hf O O O O O O Hf O O O O O O O O O O O O Pa O Pa Eu O Pa O O O Pa O Eu O O Pa O Pa O O", "tags": "01001011111001110110111010011010100000000111001001101010000100000110111021211212122221222112111221122222221111111222111112112112121212122222121111111111111111111111111111", "positions_angstrom": [[6.782, 2.084, 7.618], [8.807, 5.917, 10.349], [2.41, 1.189, 8.416], [6.141, 0.869, 5.379], [4.02, 3.387, 11.611], [6.708, 7.78, 6.647], [1.634, 1.056, 10.927], [1.668, 4.973, 12.246], [10.165, 5.069, 9.944], [5.503, 0.418, 15.728], [11.362, 1.63, 18.098], [4.824, 8.987, 5.5], [7.979, 6.825, 7.065], [6.07, 10.034, 14.488], [4.059, 3.539, 9.996], [1.0, 5.717, 10.876], [10.348, 5.186, 8.301], [2.493, 0.372, 9.79], [8.381, 7.483, 10.039], [9.706, 1.882, 8.021], [2.463, 3.567, 12.027], [3.908, 0.416, 16.073], [6.832, 7.893, 10.465], [5.014, 4.557, 7.816], [5.217, 0.75, 11.146], [10.426, 5.354, 6.685], [1.465, 5.712, 6.233], [0.748, 2.14, 16.562], [2.146, 9.324, 9.422], [2.702, 5.34, 8.511], [9.933, 3.681, 10.664], [10.083, 3.88, 6.129], [0.486, 4.991, 13.328], [9.359, 0.531, 8.855], [7.016, 2.098, 6.006], [4.957, 0.007, 6.107], [5.346, 5.989, 5.557], [6.513, 0.741, 8.476], [1.21, 9.049, 8.139], [5.143, 7.518, 6.167], [9.977, 2.309, 6.475], [9.36, 8.325, 10.998], [4.985, 5.533, 14.586], [2.108, 2.973, 16.204], [9.336, 6.486, 6.19], [7.905, 10.429, 8.494], [4.011, 0.135, 10.241], [2.366, 6.455, 7.384], [0.948, 1.643, 6.14], [8.35, 2.354, 14.293], [6.237, 1.224, 9.995], [7.331, 5.355, 7.254], [4.647, 1.953, 12.031], [8.602, 1.874, 5.666], [4.629, 6.174, 9.96], [1.222, 7.476, 7.929], [6.362, 3.542, 5.606], [3.753, 7.246, 7.03], [2.174, 0.802, 6.82], [0.169, 0.881, 11.636], [5.979, 4.816, 6.535], [10.334, 9.829, 8.414], [5.356, 10.391, 7.705], [4.13, 4.898, 9.132], [1.809, 9.721, 6.792], [0.29, 10.108, 12.658], [4.52, 5.814, 13.114], [3.577, 0.885, 5.999], [9.592, 0.792, 10.421], [2.872, 8.285, 11.614], [8.27, 6.404, 14.994], [8.545, 7.534, 8.385], [8.056, 5.674, 22.383], [1.998, 7.916, 17.737], [2.804, 6.793, 22.679], [5.632, 9.887, 11.872], [1.973, 9.941, 19.118], [9.806, 1.541, 22.681], [2.745, 1.68, 20.575], [8.054, 8.2, 22.191], [0.74, 5.601, 17.892], [4.554, 4.209, 23.779], [4.546, 2.952, 22.196], [6.305, 8.165, 24.142], [2.804, 1.544, 22.681], [8.578, 7.01, 13.476], [6.306, 6.791, 22.674], [4.554, 9.458, 23.777], [2.807, 5.359, 24.209], [8.678, 0.727, 16.234], [1.237, 7.727, 14.602], [1.052, 8.199, 22.193], [8.432, 8.698, 20.175], [4.421, 2.802, 20.095], [4.774, 8.007, 20.057], [6.308, 5.357, 24.203], [1.053, 2.95, 22.198], [6.091, 4.02, 19.997], [8.002, 2.967, 20.114], [6.306, 1.542, 22.679], [9.806, 2.914, 24.151], [2.802, 8.166, 24.149], [6.305, 0.106, 24.206], [2.806, 0.108, 24.207], [4.554, 0.427, 22.387], [8.054, 2.949, 22.195], [6.296, 1.611, 20.569], [4.996, 6.636, 16.281], [6.562, 5.566, 18.898], [1.101, 8.22, 19.715], [6.217, 0.339, 18.941], [6.221, 6.719, 20.603], [6.42, 9.332, 20.306], [1.055, 9.455, 23.778], [8.056, 9.454, 23.776], [9.806, 0.104, 24.208], [0.652, 0.926, 15.488], [8.168, 10.152, 18.743], [7.793, 7.417, 18.604], [9.416, 6.12, 18.41], [9.682, 1.866, 20.519], [8.056, 0.425, 22.389], [9.54, 0.699, 14.282], [3.139, 9.552, 17.366], [9.804, 8.163, 24.145], [0.922, 0.968, 19.926], [2.846, 7.394, 20.447], [8.057, 4.208, 23.776], [3.91, 8.201, 16.073], [9.804, 5.357, 24.205], [4.515, 9.561, 18.745], [1.056, 4.206, 23.782], [7.546, 2.225, 18.278], [6.304, 2.917, 24.147], [10.045, 8.319, 18.054], [1.056, 0.423, 22.388], [1.057, 5.672, 22.389], [2.804, 2.916, 24.153], [9.807, 6.79, 22.676], [4.546, 8.202, 22.193], [9.874, 7.092, 20.343], [4.554, 5.676, 22.388], [5.101, 6.887, 18.318], [6.979, 7.317, 15.547], [3.268, 5.469, 16.393], [4.986, 4.508, 12.246], [5.262, 7.193, 12.62], [9.999, 3.177, 16.424], [10.245, 9.708, 20.344], [9.469, 6.72, 16.079], [5.676, 4.632, 17.134], [8.476, 9.221, 16.859], [8.149, 10.574, 12.732], [7.879, 3.077, 16.282], [11.156, 7.947, 12.433], [8.038, 4.833, 14.716], [4.611, 8.129, 10.778], [8.565, 4.816, 19.742], [2.89, 5.94, 12.819], [6.331, 10.183, 16.964], [4.018, 3.364, 16.899], [4.755, 1.767, 18.4], [9.091, 3.899, 12.784], [8.027, 5.006, 17.418], [5.842, 2.042, 15.749], [7.332, 8.874, 13.167], [8.957, 9.235, 14.731], [1.376, 6.537, 16.169], [3.516, 3.967, 18.811], [10.294, 2.001, 12.726]]}, "run_times": ["melt and quench of 2 cells with the learned potential PET-MAD, 64 runs (170 atoms): 2,748 to 5,863 s each on 4 vCPUs (AMD EPYC, Intel Xeon).", "r²SCAN relaxation in VASP, 128 runs (170 atoms): 1,240 to 6,112 s each on 16 vCPUs (AMD EPYC, Intel Xeon).", "HSE06 single point in VASP, 4 runs (170 atoms): 1,778 to 3,280 s each on 16 vCPUs (AMD EPYC)."]}